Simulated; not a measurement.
{"material": "ScCo on 6H-SiC(0001)", "family": "contacts to silicon carbide", "design": {"semiconductor": "6H-SiC", "face": "(0001)", "contact": "ScCo"}, "name": "ScCo on 6H-SiC(0001)", "semiconductor": "6H-SiC", "semiconductor_face": "(0001)", "contact": "ScCo", "contact_structure": "relaxed from COD 1523971", "contact_space_group": "Pm-3m", "spin": "none, so any magnetic order is left out", "terminating_element": null, "segregated_element": null, "method": "Periodic cells of alternating semiconductor and contact, each with two interfaces and its own orientation of the contact, which takes the strain. The learned potential PET-MAD chose each cell's endings and arrangement. Our DFT code then relaxed all but the semiconductor's middle in r²SCAN (PAW, 480 eV). A barrier joins r²SCAN's Fermi level to the bulk's HSE06 band edges through the electrostatic potential in that middle, with spin–orbit coupling in the valence edge. It is the named face's, and the interface energy is the mean of that face's and the opposite one's. The interface energy is against the bulk semiconductor and the strained contact, whose strain energy is the learned potential's, at the chemical potentials given, which are in the middle of any range that is left free, and against the pure element for any added atoms. That with no reservoir has each cell at the potentials that favour it least, of those that the two crystals allow. A relaxation has settled once its forces are under 0.12 eV/Å and the next step promises under 0.03 eV, or once they are under 0.35 eV/Å and two steps have gained under 0.03 eV.", "check_against_measurements": {"summary": "This method failed its comparison with measurements on such contacts. Against 8 published barriers of cleanly laid or reacted contacts on bare 6H-SiC, it was 0.39 eV off (root mean square), and 0.18 eV too high on average. Seven more, on oxygen-covered 3C-SiC, were 0.71 eV too low. Over all 15, the difference between two contacts was 0.51 eV off, which is worse than the 0.41 eV of predicting none, and had the right sign in only 12 of 23 pairs that differ by 0.2 eV or more. Most compounds, and interface energies, are unchecked. The calculated gaps are 0.11 to 0.14 eV under the measured ones in Hara's thesis (Kyoto University). So these values are this method's, and aren't known to be a real contact's.", "properties": {}}, "notes": ["on this polar face the barrier is rough, as the potential's slope in the semiconductor's middle is followed in a straight line to the face", "every interface is clean and at 0 K; the search lets the outer 3 to 4 Å of each crystal mix, which for a reactive metal can take up most or all of the contact, as that may be only 11 Å thick", "the search is short and can miss the lowest arrangement, and the barriers have no image lowering or band bending", "the k-mesh is shifted to leave out the zone's centre, so states at a band's very edge aren't sampled; a negative barrier means that the Fermi level lies in the band, and its size is rough", "VASP supplied the band edges' small steps from the k-mesh to the true extrema, and the spin–orbit shift", "the search could add or remove outer atoms, so the element that meets the contact needn't be the one that usually ends this face"], "caution": "Some of these results are doubtful; see the notes after them.", "electron_barrier_eV": 1.01, "hole_barrier_eV": 1.9, "hse06_band_gap_eV": 2.91, "interface_energy_J_per_m2": 1.56, "interface_energy_with_no_reservoir_J_per_m2": 1.89, "values_are": "means over the cells", "cells_without_a_result": 0, "barrier_standard_error_eV": 0.27, "barrier_standard_error_is": "from the 0.27 eV by which such a contact's cells usually scatter", "chemical_potentials_against_the_elements_eV": {"Si": -0.36, "C": -0.36, "Sc": -0.32, "Co": -0.32}, "cells": [{"contact_face": "(111)", "contact_strains_percent": [4.0, 4.0], "area_angstrom2": 73.8, "formula": "C73Co27Sc31Si78", "electron_barrier_eV": 1.01, "hole_barrier_eV": 1.9, "interface_energy_J_per_m2": 1.56, "rough_electron_barrier_at_the_opposite_face_eV": 2.03, "k_mesh": [4, 4, 1], "largest_force_eV_per_angstrom": 0.104, "relaxation_settled": true, "thickest_mixed_layer_angstrom": 2.8, "contact_atoms": 58, "contact_atoms_over_3.6_angstrom_from_the_semiconductors": 27, "structure_from_the_learned_potential": {"lattice_angstrom": [[9.23, 0.0, 0.0], [-4.615, 7.993, 0.0], [-0.784, -0.484, 34.465]], "species": ["Co", "Co", "Co", "Co", "Sc", "Sc", "Sc", "Sc", "Co", "Sc", "Si", "Co", "Co", "Co", "Sc", "Sc", "Si", "Sc", "Sc", "Si", "Si", "Si", "Si", "C", "C", "C", "C", "C", "C", "C", "C", "C", "Si", "Si", "Si", "Si", "Si", "Si", "Si", "Si", "Si", "C", "C", "C", "C", "C", "C", "C", "C", "C", "Si", "Si", "Si", "Si", "Si", "Si", "Si", "Si", "Si", "C", "C", "C", "C", "C", "C", "C", "C", "C", "Si", "Si", "Si", "Si", "Si", "Si", "Si", "Si", "Si", "C", "C", "C", "C", "C", "C", "C", "C", "C", "Si", "Si", "Si", "Si", "Si", "Si", "Si", "Si", "Si", "C", "C", "C", "C", "C", "C", "C", "C", "C", "Si", "Si", "Si", "Si", "Si", "Si", "Si", "Si", "Si", "C", "C", "C", "C", "C", "C", "C", "C", "C", "Si", "Si", "Si", "Si", "Si", "Si", "Si", "Si", "Si", "C", "C", "C", "C", "C", "C", "C", "C", "C", "Si", "Si", "Si", "Si", "Si", "Si", "Si", "Si", "Si", "C", "C", "C", "C", "C", "C", "C", "C", "C", "Si", "Si", "Si", "Si", "Si", "Si", "Si", "Si", "Si", "Co", "Co", "Co", "Sc", "Sc", "Sc", "Sc", "Sc", "Sc", "Co", "Co", "Co", "Co", "C", "Sc", "Sc", "Sc", "Sc", "Co", "Co", "Co", "Co", "Sc", "Sc", "Sc", "Sc", "Co", "Co", "Co", "Co", "Sc", "Sc", "Sc", "Sc", "Co", "Co", "Co", "Co", "Sc", "Sc", "Sc", "Sc"], "cartesian_positions_angstrom": [[-0.975, 4.107, -13.802], [1.628, 7.939, -13.674], [3.954, 3.966, -13.334], [-2.986, 7.91, -13.334], [6.118, 2.62, -12.728], [-0.746, 6.701, -12.745], [4.006, 6.562, -12.578], [2.087, 2.35, -12.211], [-2.782, 5.156, -11.746], [-0.417, 3.799, -11.67], [1.684, 7.901, -11.534], [4.29, 1.066, -11.347], [1.915, 5.566, -11.325], [8.439, 0.881, -11.319], [-3.176, 7.393, -10.326], [4.317, 4.382, -10.317], [3.211, 7.027, -9.902], [6.463, 1.965, -9.86], [-0.019, 6.733, -9.864], [1.528, 4.096, -9.739], [0.29, 1.958, -9.741], [3.017, 1.806, -9.676], [-1.95, 4.669, -9.722], [3.07, 7.107, -7.948], [4.604, 4.424, -7.945], [-3.068, 7.122, -7.947], [1.522, 4.412, -7.862], [0.016, 1.803, -7.863], [3.092, 1.767, -7.806], [-1.583, 4.465, -7.841], [6.168, 1.768, -7.764], [0.013, 7.094, -7.768], [3.096, 5.31, -7.308], [-4.59, 7.983, -7.31], [6.08, 5.37, -7.286], [-1.549, 7.956, -7.25], [4.64, 2.69, -7.248], [6.151, -0.002, -7.237], [7.684, 2.674, -7.213], [-0.014, 5.329, -7.213], [1.552, 2.655, -7.183], [-0.006, 0.002, -5.378], [7.703, 2.674, -5.328], [6.141, 5.335, -5.355], [-1.546, 7.992, -5.335], [1.541, 2.662, -5.316], [-0.004, 5.313, -5.328], [1.55, 7.985, -5.331], [4.611, 2.67, -5.334], [3.07, 5.332, -5.377], [3.08, 7.103, -4.731], [6.152, 1.775, -4.73], [4.61, 4.445, -4.732], [-3.083, 7.107, -4.732], [-0.0, 1.77, -4.719], [-1.552, 4.448, -4.718], [-0.0, 7.106, -4.73], [3.085, 1.771, -4.716], [1.542, 4.443, -4.719], [3.077, 7.105, -2.831], [6.153, 1.776, -2.831], [4.615, 4.441, -2.831], [-3.077, 7.105, -2.831], [0.0, 1.776, -2.831], [-1.538, 4.441, -2.831], [0.0, 7.105, -2.831], [3.077, 1.776, -2.831], [1.538, 4.441, -2.831], [1.538, 6.217, -2.204], [4.615, 0.888, -2.204], [3.077, 3.553, -2.204], [4.615, 6.217, -2.204], [7.692, 0.888, -2.204], [6.153, 3.553, -2.204], [-1.538, 6.217, -2.204], [1.538, 0.888, -2.204], [0.0, 3.553, -2.204], [1.538, 6.217, -0.317], [4.615, 0.888, -0.317], [3.077, 3.553, -0.317], [4.615, 6.217, -0.317], [7.692, 0.888, -0.317], [6.153, 3.553, -0.317], [-1.538, 6.217, -0.317], [1.538, 0.888, -0.317], [0.0, 3.553, -0.317], [0.0, 0.0, 0.314], [7.692, 2.664, 0.314], [6.153, 5.329, 0.314], [-1.538, 7.993, 0.314], [1.538, 2.664, 0.314], [0.0, 5.329, 0.314], [1.538, 7.993, 0.314], [4.615, 2.664, 0.314], [3.077, 5.329, 0.314], [0.0, 0.0, 2.206], [7.692, 2.664, 2.206], [6.153, 5.329, 2.206], [-1.538, 7.993, 2.206], [1.538, 2.664, 2.206], [0.0, 5.329, 2.206], [1.538, 7.993, 2.206], [4.615, 2.664, 2.206], [3.077, 5.329, 2.206], [1.538, 6.217, 2.831], [4.615, 0.888, 2.831], [3.077, 3.553, 2.831], [4.615, 6.217, 2.831], [7.692, 0.888, 2.831], [6.153, 3.553, 2.831], [-1.538, 6.217, 2.831], [1.538, 0.888, 2.831], [0.0, 3.553, 2.831], [1.54, 6.215, 4.724], [4.614, 0.891, 4.724], [3.076, 3.554, 4.726], [4.614, 6.215, 4.724], [7.691, 0.889, 4.727], [6.151, 3.553, 4.724], [-1.538, 6.217, 4.719], [1.54, 0.891, 4.724], [0.003, 3.553, 4.724], [3.076, 7.103, 5.347], [6.151, 1.778, 5.348], [4.612, 4.439, 5.352], [-3.078, 7.106, 5.337], [0.002, 1.778, 5.348], [-1.538, 4.44, 5.338], [0.001, 7.106, 5.337], [3.077, 1.781, 5.351], [1.541, 4.44, 5.352], [-3.078, 7.108, 7.226], [0.001, 7.108, 7.226], [-1.539, 4.441, 7.228], [3.077, 7.103, 7.243], [6.151, 1.779, 7.245], [0.002, 1.779, 7.244], [4.612, 4.441, 7.257], [3.076, 1.782, 7.255], [1.542, 4.44, 7.258], [-0.005, 5.334, 7.844], [-3.072, 5.334, 7.846], [-1.539, 7.991, 7.842], [1.54, 7.995, 7.857], [-1.538, 2.665, 7.862], [4.613, 7.996, 7.858], [4.62, 2.663, 7.887], [1.533, 2.662, 7.887], [3.077, 5.336, 7.889], [-0.013, 5.334, 9.716], [-3.069, 5.335, 9.718], [-1.542, 7.985, 9.713], [6.157, 0.004, 9.754], [9.221, 0.005, 9.755], [7.69, 2.658, 9.764], [4.628, 2.657, 9.816], [1.522, 2.656, 9.817], [3.075, 5.343, 9.819], [-1.54, 4.43, 10.356], [0.008, 7.118, 10.346], [-3.09, 7.118, 10.35], [3.077, 1.735, 10.382], [1.497, 4.461, 10.38], [4.654, 4.461, 10.386], [3.075, 7.152, 10.45], [-0.04, 1.752, 10.452], [6.19, 1.751, 10.45], [-0.097, 5.414, 11.857], [-2.979, 5.417, 11.864], [-1.539, 7.893, 11.874], [3.077, 5.368, 12.483], [1.509, 2.614, 12.503], [4.65, 2.617, 12.502], [-1.529, 3.146, 12.993], [1.046, 7.693, 13.02], [-4.11, 7.691, 13.04], [-1.531, 6.211, 13.764], [5.612, 2.025, 14.442], [0.575, 2.034, 14.465], [3.08, 6.393, 14.442], [-1.522, 4.809, 14.743], [5.363, 4.851, 14.778], [7.706, 0.772, 15.223], [0.823, 4.842, 14.815], [3.079, 0.811, 14.743], [-1.526, 3.386, 15.718], [-3.834, 7.492, 15.748], [3.083, 3.478, 15.509], [0.785, 7.484, 15.69], [3.131, 6.025, 16.765], [5.269, 2.18, 16.752], [-1.538, 6.226, 16.596], [0.887, 2.162, 16.801], [5.412, 4.828, 17.481], [7.741, 0.84, 17.691], [0.802, 4.794, 17.556], [3.082, 0.785, 17.49], [0.835, 7.433, 18.298], [3.063, 3.484, 18.468], [-3.834, 7.489, 18.426], [-1.507, 3.511, 18.313], [3.059, 6.171, 19.304], [5.418, 2.111, 19.277], [-1.477, 6.165, 19.22], [0.841, 2.14, 19.477], [3.128, 0.794, 20.029], [0.798, 4.7, 20.251], [7.837, 0.88, 20.279], [5.346, 4.856, 20.051]]}, "structure_relaxed_in_r2scan": {"lattice_angstrom": [[9.23, 0.0, 0.0], [-4.615, 7.993, 0.0], [-0.851, -0.436, 34.42]], "species": ["Co", "Co", "Co", "Co", "Sc", "Sc", "Sc", "Sc", "Co", "Sc", "Si", "Co", "Co", "Co", "Sc", "Sc", "Si", "Sc", "Sc", "Si", "Si", "Si", "Si", "C", "C", "C", "C", "C", "C", "C", "C", "C", "Si", "Si", "Si", "Si", "Si", "Si", "Si", "Si", "Si", "C", "C", "C", "C", "C", "C", "C", "C", "C", "Si", "Si", "Si", "Si", "Si", "Si", "Si", "Si", "Si", "C", "C", "C", "C", "C", "C", "C", "C", "C", "Si", "Si", "Si", "Si", "Si", "Si", "Si", "Si", "Si", "C", "C", "C", "C", "C", "C", "C", "C", "C", "Si", "Si", "Si", "Si", "Si", "Si", "Si", "Si", "Si", "C", "C", "C", "C", "C", "C", "C", "C", "C", "Si", "Si", "Si", "Si", "Si", "Si", "Si", "Si", "Si", "C", "C", "C", "C", "C", "C", "C", "C", "C", "Si", "Si", "Si", "Si", "Si", "Si", "Si", "Si", "Si", "C", "C", "C", "C", "C", "C", "C", "C", "C", "Si", "Si", "Si", "Si", "Si", "Si", "Si", "Si", "Si", "C", "C", "C", "C", "C", "C", "C", "C", "C", "Si", "Si", "Si", "Si", "Si", "Si", "Si", "Si", "Si", "Co", "Co", "Co", "Sc", "Sc", "Sc", "Sc", "Sc", "Sc", "Co", "Co", "Co", "Co", "C", "Sc", "Sc", "Sc", "Sc", "Co", "Co", "Co", "Co", "Sc", "Sc", "Sc", "Sc", "Co", "Co", "Co", "Co", "Sc", "Sc", "Sc", "Sc", "Co", "Co", "Co", "Co", "Sc", "Sc", "Sc", "Sc"], "cartesian_positions_angstrom": [[-0.842, 4.028, -13.814], [1.691, 7.899, -13.66], [3.995, 3.933, -13.322], [-2.942, 7.881, -13.313], [6.15, 2.583, -12.696], [-0.698, 6.7, -12.708], [4.04, 6.541, -12.544], [2.055, 2.363, -12.131], [-2.757, 5.153, -11.642], [-0.438, 3.81, -11.659], [1.701, 7.901, -11.528], [4.34, 1.058, -11.343], [1.871, 5.588, -11.38], [8.4, 0.912, -11.373], [-3.185, 7.412, -10.307], [4.297, 4.379, -10.301], [3.222, 7.018, -9.897], [6.486, 1.934, -9.833], [0.032, 6.74, -9.838], [1.496, 4.119, -9.768], [0.255, 1.976, -9.767], [3.044, 1.793, -9.675], [-1.898, 4.656, -9.681], [3.065, 7.111, -7.952], [4.601, 4.424, -7.946], [-3.071, 7.12, -7.947], [1.512, 4.418, -7.886], [0.004, 1.808, -7.885], [3.078, 1.774, -7.812], [-1.595, 4.47, -7.836], [6.154, 1.77, -7.754], [0.002, 7.103, -7.756], [3.088, 5.314, -7.314], [-4.596, 7.988, -7.315], [6.072, 5.372, -7.278], [-1.557, 7.966, -7.24], [4.628, 2.69, -7.239], [6.147, -0.0, -7.231], [7.673, 2.67, -7.209], [-0.016, 5.338, -7.211], [1.541, 2.66, -7.193], [-0.01, 0.007, -5.383], [7.699, 2.676, -5.328], [6.137, 5.338, -5.356], [-1.548, 7.995, -5.332], [1.536, 2.665, -5.324], [-0.008, 5.315, -5.328], [1.548, 7.987, -5.328], [4.607, 2.671, -5.331], [3.065, 5.332, -5.382], [3.078, 7.104, -4.732], [6.149, 1.776, -4.726], [4.606, 4.446, -4.731], [-3.087, 7.11, -4.731], [-0.003, 1.773, -4.72], [-1.554, 4.449, -4.717], [-0.002, 7.107, -4.727], [3.081, 1.773, -4.716], [1.538, 4.444, -4.72], [3.077, 7.105, -2.831], [6.153, 1.776, -2.831], [4.615, 4.441, -2.831], [-3.077, 7.105, -2.831], [0.0, 1.776, -2.831], [-1.538, 4.441, -2.831], [0.0, 7.105, -2.831], [3.077, 1.776, -2.831], [1.538, 4.441, -2.831], [1.538, 6.217, -2.204], [4.615, 0.888, -2.204], [3.077, 3.553, -2.204], [4.615, 6.217, -2.204], [7.692, 0.888, -2.204], [6.153, 3.553, -2.204], [-1.538, 6.217, -2.204], [1.538, 0.888, -2.204], [0.0, 3.553, -2.204], [1.538, 6.217, -0.317], [4.615, 0.888, -0.317], [3.077, 3.553, -0.317], [4.615, 6.217, -0.317], [7.692, 0.888, -0.317], [6.153, 3.553, -0.317], [-1.538, 6.217, -0.317], [1.538, 0.888, -0.317], [0.0, 3.553, -0.317], [0.0, 0.0, 0.314], [7.692, 2.664, 0.314], [6.153, 5.329, 0.314], [-1.538, 7.993, 0.314], [1.538, 2.664, 0.314], [0.0, 5.329, 0.314], [1.538, 7.993, 0.314], [4.615, 2.664, 0.314], [3.077, 5.329, 0.314], [0.0, 0.0, 2.206], [7.692, 2.664, 2.206], [6.153, 5.329, 2.206], [-1.538, 7.993, 2.206], [1.538, 2.664, 2.206], [0.0, 5.329, 2.206], [1.538, 7.993, 2.206], [4.615, 2.664, 2.206], [3.077, 5.329, 2.206], [1.538, 6.217, 2.831], [4.615, 0.888, 2.831], [3.077, 3.553, 2.831], [4.615, 6.217, 2.831], [7.692, 0.888, 2.831], [6.153, 3.553, 2.831], [-1.538, 6.217, 2.831], [1.538, 0.888, 2.831], [0.0, 3.553, 2.831], [1.538, 6.215, 4.725], [4.613, 0.891, 4.726], [3.077, 3.554, 4.728], [4.615, 6.216, 4.725], [7.693, 0.888, 4.728], [6.151, 3.555, 4.726], [-1.539, 6.219, 4.721], [1.54, 0.89, 4.725], [0.002, 3.555, 4.726], [3.076, 7.103, 5.348], [6.152, 1.779, 5.347], [4.612, 4.441, 5.354], [-3.078, 7.107, 5.344], [0.002, 1.779, 5.349], [-1.539, 4.442, 5.343], [-0.0, 7.106, 5.342], [3.076, 1.78, 5.353], [1.541, 4.44, 5.354], [-3.079, 7.108, 7.236], [0.001, 7.108, 7.234], [-1.538, 4.443, 7.236], [3.075, 7.105, 7.242], [6.153, 1.78, 7.241], [0.0, 1.781, 7.243], [4.614, 4.441, 7.259], [3.078, 1.78, 7.257], [1.54, 4.442, 7.258], [-0.004, 5.334, 7.859], [-3.074, 5.334, 7.859], [-1.539, 7.991, 7.856], [1.541, 7.998, 7.864], [-1.54, 2.665, 7.866], [4.61, 7.998, 7.864], [4.622, 2.662, 7.893], [1.532, 2.662, 7.892], [3.076, 5.337, 7.894], [-0.009, 5.336, 9.738], [-3.069, 5.338, 9.739], [-1.54, 7.988, 9.734], [6.162, 0.008, 9.758], [9.219, 0.009, 9.755], [7.691, 2.66, 9.762], [4.625, 2.659, 9.812], [1.526, 2.659, 9.811], [3.076, 5.342, 9.812], [-1.539, 4.431, 10.378], [0.013, 7.12, 10.37], [-3.093, 7.121, 10.373], [3.076, 1.746, 10.391], [1.512, 4.454, 10.394], [4.642, 4.454, 10.392], [3.077, 7.149, 10.45], [-0.037, 1.758, 10.451], [6.189, 1.759, 10.451], [-0.051, 5.38, 11.884], [-3.031, 5.379, 11.888], [-1.539, 7.921, 11.912], [3.078, 5.367, 12.468], [1.514, 2.623, 12.496], [4.638, 2.628, 12.497], [-1.531, 3.107, 12.932], [1.087, 7.709, 12.97], [-4.137, 7.706, 12.992], [-1.528, 6.2, 13.756], [5.617, 2.011, 14.446], [0.576, 2.036, 14.476], [3.082, 6.405, 14.456], [-1.52, 4.799, 14.728], [5.373, 4.865, 14.755], [7.713, 0.773, 15.215], [0.817, 4.852, 14.783], [3.083, 0.784, 14.734], [-1.526, 3.376, 15.699], [-3.813, 7.478, 15.735], [3.088, 3.477, 15.576], [0.769, 7.479, 15.667], [3.123, 6.048, 16.75], [5.279, 2.18, 16.723], [-1.528, 6.214, 16.602], [0.901, 2.157, 16.769], [5.417, 4.836, 17.466], [7.733, 0.832, 17.685], [0.8, 4.812, 17.522], [3.097, 0.776, 17.478], [0.822, 7.445, 18.295], [3.079, 3.495, 18.435], [-3.83, 7.486, 18.412], [-1.506, 3.5, 18.284], [3.071, 6.165, 19.301], [5.426, 2.106, 19.261], [-1.471, 6.159, 19.211], [0.813, 2.153, 19.403], [3.098, 0.823, 20.047], [0.792, 4.711, 20.24], [7.826, 0.88, 20.269], [5.374, 4.849, 20.04]]}}], "notes_on_the_results": {"notes": ["in its cell the two crystals have mixed, so the interface isn't abrupt: the barrier there is that of the mixed layer found, and not of the contact's own crystal and face, and the interface energy includes the heat of that reaction, as far as this thin cell and short search let it go", "the search could add or remove atoms at the chemical potentials given, as if from a reservoir, and the interface energy includes what that gained; had the two crystals been their only source, with pure elements left over, the same cells would give 1.89 J/m², or less if those elements reacted in turn"]}, "run_times": ["structure search with the learned potential PET-MAD, 2 runs (159 to 209 atoms): 790 to 976 s each on 16 vCPUs (AMD EPYC).", "r²SCAN relaxation in our DFT code (209 atoms): 216 s on 16 vCPUs (Intel Xeon).", "r²SCAN single point in our DFT code (209 atoms): 1,468 s on 16 vCPUs (AMD EPYC)."]}